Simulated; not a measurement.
{"material": "amorphous SiO₂/largely crystalline HfO₂ with an oxide layer of 50% Mo and 50% Pm", "family": "dipole layers between amorphous silica and largely crystalline hafnia", "design": {"dopant": "Mo", "codopant": "Pm", "share": 50}, "added_cations_1e14_per_cm2": {"Mo": 3.63, "Pm": 3.63}, "method": "Learned potentials made this structure. NEP89 quenched the two films, and PET-MAD relaxed them, and then, with every mass set to 25 u, melted the middle of the stack at 5000 K, held it at 3200 K for 4.5 ps, cooled it to 1400 K in 9 ps and then to 100 K, and relaxed it. r²SCAN in our DFT code at 500 eV (PAW, Γ point, dipole correction) then relaxed it for up to 12 steps, towards 0.12 eV/Å. Atoms tagged 0 stayed where the potentials put them, and those tagged 2 moved as one body. The undoped stacks' and crystalline oxides' values were calculated beforehand in our DFT code, with the same PAW files. A threshold shift is the vacuum step of a blank, which is the same stack with a layer of HfO₂, less this stack's. The learned potential is poor for open 4f shells, so it melted La in place of Pm, and only the DFT relaxation tells the two apart. There Pm is trivalent, with its 4f electrons held in the core, so their levels are left out of the gap.", "check_against_measurements": "This method missed its check: for six elements, differences between mean shifts were 0.32 V off, where 0.25 was allowed and predicting no change gives 0.44. That supports a large change's direction, and not its size. The other quantities are unchecked. No measured shift was compared for Mo. No measured shift was compared for Pm.", "limits": "There is no silicon channel, gate metal or fixed charge, and the layer was put at the interface by hand. The potentials have no explicit long-range electrostatics. PET-MAD's energies favour large dipoles more than r²SCAN's do, so it probably exaggerates differences between layers. The slab's free faces can set its gap. The melt's height is fixed by an assumed volume for each oxide, which the added thickness mostly repeats.", "note": "This is one small glass. Its step scatters from glass to glass by 0.6 to 1.2 V, depending on the layer, so only the mean of many is a prediction. A state's shares are as our DFT code divides it among the atoms, and another division would give other shares.", "caution": "Some of these results are doubtful; see the notes after them.", "zero_of_the_shifts": "The blank only adds HfO₂ to HfO₂, which should shift nothing, yet its vacuum step lies 0.26 ± 0.05 V from that of the stack with no layer, for an unknown cause. So the zero of these shifts is unsure by about that much, and those from the blank were mostly more negative than the measured ones.", "threshold_shift_of_all_cells_V": {"mean": -0.366, "standard_error": 0.074, "cells": 124, "mean_from_the_stack_with_no_layer": -0.095}, "r2SCAN": {"vacuum_step_hafnia_less_silica_eV": 0.163, "slab_gap_eV": 1.313, "highest_filled_state_shares": {"Si": 0.0, "O": 0.95, "Hf": 0.05, "Pm": 0.0, "Mo": 0.0}, "lowest_empty_state_shares": {"Si": 0.03, "O": 0.4, "Hf": 0.0, "Pm": 0.0, "Mo": 0.58}, "threshold_shift_V": -2.029, "largest_force_left_eV_per_angstrom": 0.185, "dopants": {"Mo": {"effective_coordination_number": 4.34, "oxygen_bond_angstrom": 1.808, "share_of_its_oxygens_on_Si": 0.32, "share_of_its_oxygens_on_Hf": 0.42}, "Pm": {"effective_coordination_number": 5.91, "oxygen_bond_angstrom": 2.409, "share_of_its_oxygens_on_Si": 0.21, "share_of_its_oxygens_on_Hf": 0.71}}, "Si_O_Si_bridges": 42, "oxygens_on_one_Si": 12, "O_O_bonds": 0}, "structure_from_the_learned_potentials": {"cell_angstrom": [10.5, 10.5, 30.0], "elements": "Si O O O O Si O Si O O O O O O O O Si O O O O Si Si O Si Si Si Si O O O O O O O O O Si O O O Si Si O O O Si O Si Si Si Si O O Si O O O O O O O Si Si O O Si Si O Si O O O O O O O Hf O O O O O O Hf Hf Hf Hf Hf Hf Hf O O Hf Hf Hf Hf Hf Hf Hf Hf Hf Hf O O O O O Hf O O O Hf O O Hf O O O O O O O O O O O O O Hf O O Hf O O O O O Hf O O O O O O Pm O Mo Pm O O O Mo O Pm Mo O O O O O O O O O Mo O O Pm O", "tags": "00000110011001011111111110001000100000011011111001110100100101001111111022111212111212111222212111111221221221112122111222122212221122221112211211111111111111111111111111", "positions_angstrom": [[9.438, 1.567, 7.257], [3.667, 6.087, 7.417], [10.252, 8.343, 5.637], [7.912, 2.169, 7.41], [0.241, 3.894, 8.539], [3.667, 8.099, 12.25], [6.254, 9.28, 14.56], [0.986, 3.529, 7.165], [6.335, 0.138, 7.172], [6.936, 5.595, 11.095], [7.783, 0.504, 10.378], [3.45, 8.221, 8.94], [4.907, 9.695, 5.28], [1.001, 2.116, 10.666], [9.073, 8.654, 8.136], [2.51, 7.181, 11.592], [0.95, 6.876, 11.336], [6.883, 2.899, 11.244], [0.771, 5.4, 10.649], [5.577, 0.691, 11.559], [4.22, 0.499, 13.888], [5.39, 6.032, 11.03], [4.146, 0.532, 12.242], [0.14, 6.973, 12.72], [10.121, 4.918, 9.599], [6.342, 1.71, 7.527], [2.511, 9.424, 8.35], [1.383, 8.343, 5.84], [10.388, 3.12, 12.884], [2.467, 2.821, 7.288], [5.47, 8.047, 7.22], [5.261, 2.635, 6.711], [8.16, 4.365, 12.973], [9.355, 0.16, 6.477], [1.267, 4.969, 6.491], [10.402, 2.577, 6.402], [9.43, 6.233, 8.877], [3.481, 10.419, 5.692], [10.253, 1.352, 8.651], [1.817, 10.37, 9.442], [5.164, 6.354, 9.448], [2.72, 5.62, 6.17], [4.023, 4.306, 13.247], [8.99, 4.118, 10.416], [5.899, 1.81, 9.092], [5.076, 7.407, 11.839], [4.501, 1.72, 14.962], [7.583, 8.795, 5.892], [6.082, 9.27, 6.357], [6.52, 1.504, 10.545], [8.651, 9.883, 11.137], [9.461, 7.765, 9.414], [2.229, 6.995, 5.407], [0.404, 7.892, 10.165], [9.071, 9.065, 6.548], [2.196, 9.582, 5.122], [3.241, 1.788, 11.826], [1.453, 8.596, 7.446], [3.56, 4.339, 5.504], [8.431, 8.388, 10.538], [3.37, 10.364, 7.332], [3.508, 9.635, 11.738], [4.518, 7.212, 8.229], [3.714, 2.834, 6.191], [5.637, 1.432, 16.066], [4.724, 3.031, 14.014], [9.23, 3.651, 13.954], [7.745, 4.244, 11.43], [4.104, 5.492, 14.297], [0.549, 0.751, 9.887], [4.579, 4.799, 11.786], [3.457, 1.497, 5.261], [0.268, 9.831, 22.852], [3.773, 2.058, 23.06], [1.458, 6.635, 19.106], [7.133, 9.612, 19.112], [1.997, 8.554, 21.332], [7.272, 0.585, 24.441], [5.686, 3.152, 21.162], [7.267, 9.831, 22.854], [7.998, 9.78, 16.214], [6.094, 6.047, 19.962], [8.034, 7.277, 14.249], [5.519, 6.992, 24.872], [7.35, 4.319, 20.272], [3.771, 0.584, 24.439], [0.137, 2.658, 20.509], [0.271, 9.435, 20.614], [10.339, 6.69, 14.689], [2.02, 8.422, 23.336], [9.02, 3.176, 23.356], [9.018, 4.55, 24.825], [2.021, 1.735, 24.876], [7.368, 7.796, 20.133], [5.52, 8.422, 23.336], [2.178, 8.265, 18.085], [3.685, 6.984, 15.473], [9.45, 8.662, 17.164], [4.206, 5.996, 19.039], [3.797, 2.624, 20.472], [3.768, 9.415, 20.675], [7.269, 5.842, 24.451], [3.769, 5.842, 24.45], [5.664, 8.597, 21.178], [9.019, 6.991, 24.871], [5.518, 9.796, 24.803], [4.074, 8.105, 19.141], [2.018, 4.55, 24.825], [5.521, 3.174, 23.357], [5.668, 7.188, 16.277], [2.1, 9.818, 19.354], [0.068, 3.976, 19.073], [0.269, 5.841, 24.449], [0.32, 1.884, 16.959], [3.768, 4.582, 22.871], [0.271, 0.585, 24.439], [7.976, 4.81, 18.182], [1.914, 4.162, 16.719], [10.048, 8.335, 19.043], [0.269, 4.583, 22.87], [5.519, 4.55, 24.825], [7.27, 4.584, 22.87], [3.255, 6.47, 17.34], [0.27, 2.06, 23.061], [9.023, 9.794, 24.804], [2.018, 6.991, 24.87], [3.516, 4.434, 19.825], [3.77, 7.306, 23.054], [0.269, 7.305, 23.053], [9.02, 8.421, 23.336], [8.896, 8.696, 21.227], [8.855, 3.181, 21.233], [2.022, 3.174, 23.356], [9.021, 1.734, 24.878], [7.269, 7.305, 23.053], [7.272, 2.06, 23.062], [4.6, 0.704, 20.249], [1.98, 2.658, 21.281], [10.145, 5.919, 18.815], [5.523, 1.734, 24.878], [2.021, 9.797, 24.805], [7.275, 4.938, 15.688], [5.379, 4.913, 17.664], [3.765, 9.83, 22.851], [8.346, 9.838, 12.746], [5.756, 9.484, 17.13], [10.0, 4.757, 14.823], [1.934, 2.512, 17.079], [1.806, 9.699, 14.946], [8.636, 2.451, 14.808], [8.697, 6.057, 20.257], [2.425, 3.901, 13.046], [6.788, 5.852, 17.062], [10.174, 10.396, 10.937], [7.742, 2.631, 16.838], [1.498, 2.424, 12.4], [1.307, 1.046, 13.417], [1.646, 7.18, 15.241], [0.818, 9.363, 16.999], [7.294, 2.545, 19.157], [3.454, 8.965, 16.491], [2.696, 2.171, 18.672], [9.87, 6.722, 16.857], [3.009, 1.676, 15.741], [10.125, 0.782, 20.182], [7.943, 9.006, 14.353], [3.524, 8.256, 13.841], [9.884, 8.776, 14.983], [7.103, 0.792, 20.722], [7.563, 7.431, 17.943]]}, "structure_after_r2SCAN": {"cell_angstrom": [10.5, 10.5, 30.0], "elements": "Si O O O O Si O Si O O O O O O O O Si O O O O Si Si O Si Si Si Si O O O O O O O O O Si O O O Si Si O O O Si O Si Si Si Si O O Si O O O O O O O Si Si O O Si Si O Si O O O O O O O Hf O O O O O O Hf Hf Hf Hf Hf Hf Hf O O Hf Hf Hf Hf Hf Hf Hf Hf Hf Hf O O O O O Hf O O O Hf O O Hf O O O O O O O O O O O O O Hf O O Hf O O O O O Hf O O O O O O Pm O Mo Pm O O O Mo O Pm Mo O O O O O O O O O Mo O O Pm O", "tags": "00000110011001011111111110001000100000011011111001110100100101001111111022111212111212111222212111111221221221112122111222122212221122221112211211111111111111111111111111", "positions_angstrom": [[9.438, 1.567, 7.257], [3.667, 6.087, 7.417], [10.252, 8.343, 5.637], [7.912, 2.169, 7.41], [0.241, 3.894, 8.539], [3.777, 8.17, 12.176], [6.326, 9.397, 14.469], [0.986, 3.529, 7.165], [6.335, 0.138, 7.172], [7.022, 5.597, 11.135], [7.821, 0.505, 10.194], [3.45, 8.221, 8.94], [4.907, 9.695, 5.28], [1.01, 2.172, 10.666], [9.073, 8.654, 8.136], [2.628, 7.25, 11.502], [1.066, 6.956, 11.249], [7.001, 2.91, 11.193], [0.885, 5.466, 10.583], [5.676, 0.736, 11.523], [4.296, 0.576, 13.797], [5.484, 6.072, 11.017], [4.217, 0.61, 12.152], [0.25, 7.13, 12.61], [10.183, 4.95, 9.61], [6.342, 1.71, 7.527], [2.511, 9.424, 8.35], [1.383, 8.343, 5.84], [10.49, 3.082, 13.087], [2.467, 2.821, 7.288], [5.47, 8.047, 7.22], [5.261, 2.635, 6.711], [8.226, 4.262, 13.046], [9.355, 0.16, 6.477], [1.267, 4.969, 6.491], [10.402, 2.577, 6.402], [9.43, 6.233, 8.877], [3.481, 10.419, 5.692], [10.253, 1.352, 8.651], [1.857, 10.42, 9.424], [5.226, 6.364, 9.426], [2.72, 5.62, 6.17], [4.078, 4.407, 13.242], [9.122, 4.167, 10.521], [5.889, 1.854, 9.077], [5.193, 7.482, 11.773], [4.548, 1.796, 14.863], [7.583, 8.795, 5.892], [6.082, 9.27, 6.357], [6.599, 1.535, 10.487], [8.683, 9.942, 11.048], [9.506, 7.771, 9.4], [2.229, 6.995, 5.407], [0.491, 7.929, 10.051], [9.071, 9.065, 6.548], [2.196, 9.582, 5.122], [3.314, 1.872, 11.748], [1.453, 8.596, 7.446], [3.56, 4.339, 5.504], [8.512, 8.404, 10.55], [3.37, 10.364, 7.332], [3.604, 9.703, 11.644], [4.518, 7.212, 8.229], [3.714, 2.834, 6.191], [5.675, 1.548, 15.991], [4.832, 3.132, 13.97], [9.36, 3.794, 14.117], [7.841, 4.248, 11.492], [4.149, 5.594, 14.292], [0.589, 0.798, 9.88], [4.639, 4.877, 11.779], [3.457, 1.497, 5.261], [0.358, 10.397, 22.751], [3.862, 2.623, 22.96], [1.236, 7.52, 19.011], [7.018, 10.175, 18.994], [2.097, 9.154, 21.213], [7.361, 1.151, 24.34], [5.82, 3.74, 21.07], [7.356, 10.396, 22.753], [8.082, 10.066, 16.024], [6.281, 6.591, 19.9], [8.202, 7.508, 14.169], [5.608, 7.557, 24.771], [7.468, 4.839, 20.248], [3.86, 1.149, 24.339], [0.233, 3.174, 20.435], [0.318, 9.928, 20.474], [10.386, 6.987, 14.592], [2.109, 8.988, 23.236], [9.11, 3.741, 23.256], [9.107, 5.115, 24.725], [2.11, 2.301, 24.775], [7.502, 8.404, 20.004], [5.609, 8.987, 23.236], [2.414, 8.782, 17.991], [3.706, 7.124, 15.453], [9.636, 9.127, 16.963], [4.454, 6.471, 18.97], [3.944, 3.24, 20.414], [3.89, 9.959, 20.593], [7.358, 6.407, 24.35], [3.858, 6.408, 24.35], [5.772, 9.148, 21.091], [9.108, 7.556, 24.771], [5.608, 10.362, 24.703], [4.258, 8.579, 19.04], [2.107, 5.115, 24.724], [5.61, 3.739, 23.256], [5.671, 7.42, 16.222], [2.324, 10.383, 19.184], [0.267, 4.569, 19.06], [0.358, 6.407, 24.349], [0.807, 2.311, 17.497], [3.857, 5.147, 22.771], [0.36, 1.151, 24.339], [8.13, 5.288, 18.153], [2.237, 4.407, 16.371], [9.709, 9.142, 18.895], [0.358, 5.149, 22.769], [5.609, 5.116, 24.724], [7.359, 5.149, 22.77], [3.266, 6.812, 17.377], [0.359, 2.626, 22.96], [9.112, 10.36, 24.704], [2.108, 7.557, 24.769], [3.585, 5.122, 19.902], [3.859, 7.871, 22.954], [0.358, 7.87, 22.952], [9.109, 8.986, 23.236], [8.973, 9.256, 21.167], [8.958, 3.738, 21.135], [2.111, 3.74, 23.256], [9.11, 2.299, 24.778], [7.359, 7.87, 22.953], [7.361, 2.625, 22.961], [4.726, 1.282, 20.355], [2.093, 3.183, 21.125], [10.146, 6.385, 18.717], [5.612, 2.3, 24.778], [2.11, 10.362, 24.704], [7.41, 5.328, 15.638], [5.591, 5.219, 17.661], [3.854, 10.396, 22.751], [8.301, 10.08, 12.618], [5.91, 9.671, 16.983], [10.16, 5.053, 14.686], [2.36, 2.854, 17.043], [1.996, 9.819, 14.797], [8.802, 2.813, 15.236], [8.812, 6.624, 20.177], [2.503, 3.94, 13.029], [6.953, 6.267, 17.018], [10.219, 10.422, 10.908], [7.282, 3.145, 16.825], [1.562, 2.465, 12.391], [1.451, 1.0, 13.287], [1.706, 7.45, 15.162], [1.012, 9.749, 16.839], [7.354, 3.034, 19.076], [3.636, 9.226, 16.304], [3.536, 2.856, 18.424], [9.865, 7.145, 16.723], [3.063, 1.776, 15.616], [10.271, 1.288, 20.16], [8.032, 9.244, 14.247], [3.629, 8.339, 13.759], [10.04, 9.141, 14.738], [7.05, 1.299, 20.624], [7.564, 7.925, 17.802]]}, "notes_on_the_results": {"known_limit": "Where our DFT code holds a lanthanide's 4f shell in the core, it uses pslibrary's PAW files with an added f projector. That projector was set by agreement with VASP, so a repeat in VASP isn't wholly independent. "}, "run_times": ["melt and quench of 2 cells with the learned potential PET-MAD, 64 runs (170 atoms): 2,472 to 7,018 s each on 4 vCPUs (AMD EPYC, Intel Xeon).", "r²SCAN relaxation in our DFT code, 126 runs (170 atoms): 130 to 1,284 s each on 16 vCPUs (AMD EPYC, Intel Xeon).", "HSE06 single point in our DFT code, 4 runs (170 atoms): 498 to 1,972 s each on 16 vCPUs (AMD EPYC, Intel Xeon)."]}